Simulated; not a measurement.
{"formula": "BiIn2SnSe4", "space_group": "P2/m", "property": "electric field gradients and quadrupole couplings", "method": {"name": "r²SCAN+rVV10", "program": "dft", "known_error": "In our tests on 74 crystals, 83 quadrupole couplings of various elements lay typically 10% from the measured ones, and within 25% four times in five, though small ones can be far off."}, "notes": ["The gradients are for atoms at rest. Vzz is the tensor's principal value of largest size. A coupling is the size of eQVzz/h, for the isotope's tabulated quadrupole moment Q (Stone, IAEA, INDC(NDS)-0833, 2021, and for Bi arXiv:2503.19488). A site's number counts its element's sites in the structure's order. The gradients are calculated with harder PAW data than usual, which can change the gradients at elements other than Bi by about a tenth.", "Spin–orbit coupling is left out, which can move the gradients at and beside Bi, In and Sn. In our tests it moved some heavy elements' by next to nothing, and Bi's in Bi₂Se₃ by over half."], "caution": "Some of these results are doubtful; see the notes after them.", "values": {"sites": {"Bi": {"Vzz_1e21_V_per_m2": -1.59, "asymmetry": 0.77, "Vzz_axis": "along c", "isotope": "209Bi", "quadrupole_coupling_size_MHz": 16.2, "highest_NQR_line_MHz": 2.57}, "In1": {"Vzz_1e21_V_per_m2": 0.54, "asymmetry": 0.87, "isotope": "115In", "quadrupole_coupling_size_MHz": 10.2, "highest_NQR_line_MHz": 1.58}, "In2": {"Vzz_1e21_V_per_m2": 0.52, "asymmetry": 0.64, "isotope": "115In", "quadrupole_coupling_size_MHz": 9.71, "highest_NQR_line_MHz": 1.56}, "Sn": {"Vzz_1e21_V_per_m2": null}, "Se1": {"Vzz_1e21_V_per_m2": 2.06, "asymmetry": 0.71}, "Se2": {"Vzz_1e21_V_per_m2": -2.26, "asymmetry": 0.53}}}, "structure": {"cell": {"a": 7.31, "b": 4.206, "c": 7.362, "beta": 109.23}, "sites": [["Bi", "1a", 0, 0, 0], ["In", "1f", 0, 0.5, 0.5], ["In", "1g", 0.5, 0, 0.5], ["Sn", "1e", 0.5, 0.5, 0], ["Se", "2m", 0.2492, 0, 0.7518], ["Se", "2n", 0.2471, 0.5, 0.2464]], "relaxed_in": "r²SCAN+rVV10", "starting_structure": "a calculated one from the Alexandria database"}, "ground_state": {"method": "r²SCAN+rVV10", "program": "dft", "energy_above_hull_meV_per_atom": 98, "magnetic_order": "none"}, "notes_on_the_results": {"notes": ["In 10²¹ V/m², Vzz comes out as +0.67 (asymmetry 0.02) at Sn. That isn't given as a value, since it changes much with the k-points.", "At Bi, a coarser mesh of k-points changes the gradient by 24%.", "By Löwdin's projections, Bi's p orbital along the axis of Vzz holds 0.80 electrons, and the two across it 0.81 each on average. These counts move charge from anions to cations, so they compare only between sites with like neighbours, and to about 0.03 electron. In our tests an imbalance of under 0.2 electron followed the gradient poorly.", "At In1, In2, Se1 and Se2, a coarser mesh of k-points may change the gradient by up to a quarter, or by 0.04 × 10²¹ V/m² where it is small.", "Where the asymmetry is near 1, Vzz's sign and axis say little."]}, "run_times": {"this_property": ["r²SCAN+rVV10 single point with electric field gradients, 2 runs (8 atoms, 800 eV cutoff): 62 s (864 k-points) and 1.9 min (1,936 k-points) on 16 vCPUs (AMD EPYC).", "r²SCAN+rVV10 single point (8 atoms, 384 k-points): 12 s on 16 vCPUs (AMD EPYC).", "Together these used 50 vCPU-minutes."]}}